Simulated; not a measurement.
{"formula": "Bi2ZnZrO6", "space_group": "R3", "property": "point defect", "of": {"defect": "Nb on Zr's site"}, "method": {"name": "r²SCAN supercell at one k-point, searched from several starting structures in PBEsol, relaxed in VASP, given its energies by single points in our DFT code, corrected for its size, and set against HSE06's band edges", "program": "VASP 6.6.1 for the supercells' structures, with our DFT code for their energies, our DFT code for the band edges and the permittivity, and pydefect 0.10.1 for the correction", "known_error": "Twenty donors' levels were 0.15 eV from measured ones on average, but the seven deeper than 0.1 eV were 0.4 off and the worst 1.4; formation energies were 0.5 eV off for Schottky and Frenkel pairs, nearly all in halides, and a like calculation of neutral oxygen vacancies was 0.8 eV off. All those tests but the oxygen vacancies' had VASP's energies for the supercells, and not our DFT code's. The cells weren't relaxed again in our DFT code, which would usually change the energies only slightly."}, "notes": ["Charges from +1 to −3 were calculated, in a supercell of 60 atoms whose images lie 10.0 Å apart. There, at one mean-value k-point, away from Γ, VASP relaxed 19 defect structures with PBEsol, and then, with r²SCAN, the best at each charge that the defect held. A relaxation stops, often at its first step in the second functional, once it is predicted to gain under 4 meV more in the first or 8 meV in the second, and that gain is counted. One that runs out of steps may have up to 50 meV left. The size correction (after Kumagai and Oba) uses a static permittivity of 26 to 39 by axis.", "Each charge's spin was chosen at a k-point that splits degenerate levels, and in PBEsol unless another came close there, so a higher one may be the true one. Only the nearest neighbours are listed, so longer bonds may be left out. In such a compound of Bi, HSE06's gap may be too wide as well as too narrow, and the levels' depths err with it. The edges' error also passes into the formation energies of charged states, and of those with a shallow or localised carrier.", "The remaining notes are on the crystal's structure and ground state.", "With spin–orbit coupling a gap in r²SCAN is usually too narrow, so it needn't be nearer the real one than the gap without."], "caution": "Some of these results are doubtful; see the notes after them.", "structure": {"cell": {"a": 5.761, "c": 14.417}, "sites": [["Bi", "3a", 0, 0, 0], ["Bi", "3a", 0, 0, 0.4999], ["Zn", "3a", 0, 0, 0.2215], ["Zr", "3a", 0, 0, 0.7154], ["O", "9b", 0.0991, 0.3549, 0.7763], ["O", "9b", 0.0974, 0.7345, 0.2766]], "relaxed_in": "r²SCAN", "starting_structure": "a calculated one from the Alexandria database"}, "values": {"host_band_gap_eV": 4.26, "stable_charges": null, "transition_levels": [{"charges": "+1/0", "above_valence_band_eV": null, "below_conduction_band_eV": null}], "formation_energy_with_fermi_level_at_valence_band_top_eV": {"+1": -2.59, "0": null}, "formation_energy_with_fermi_level_in_mid_gap_eV": -0.46, "growth_for_these_energies": {"favours_the_defect": "most", "chemical_potentials_from_elements_at_0_K_eV": {"Nb": -5.33, "Zr": -6.95}, "in_equilibrium_with": ["the phases into which the crystal would decompose, in its place", "elemental Bi", "solid Bi₂O₃ from the Materials Project", "solid ZrO₂ from the Materials Project", "solid Bi₃NbO₇ (structure by analogy)"]}, "unpaired_electrons": {"+1": 0, "0": 1}}, "ground_state": {"method": "r²SCAN", "program": "our DFT code", "energy_above_hull_meV_per_atom": 74, "magnetic_order": "none"}, "notes_on_the_results": {"notes": ["Aligned by the mean electrostatic potential, HSE06's valence-band top lies 0.63 eV below r²SCAN's, and its conduction-band bottom 0.19 eV above r²SCAN's, whose gap is 3.45 eV with the supercell's settings. These values leave out spin–orbit coupling, which narrows the ground state's gap by 0.44 eV. Unless it is said below, a deep level stays put while those edges move, so its depth changes by that edge's shift.", "The formation energies and levels are from single points in our DFT code with r²SCAN, at the same k-point, on the structures that VASP relaxed: the perfect cell's and the defect's at charges of +1, 0, −1, −2 and −3, and also as the trapped electron distorts it. The elements' energies are our DFT code's too, as the chemical potentials are. The structures, the spins, the orbitals that decide which states count and the relaxation that follows a capture are VASP's. So are r²SCAN's own gap and band edges above.", "At a charge of +1, it has 6 O at 1.92 to 2.16 Å, where Zr had 6 O at 2.03 to 2.20 Å. At a charge of −1, it has 6 O at 1.97 to 2.31 Å, where Zr had 6 O at 2.03 to 2.20 Å, and one Bi atom has moved 0.9 Å towards the defect's site. At a charge of −3, it has 5 O at 2.03 to 2.25 Å, where Zr had 6 O at 2.03 to 2.20 Å (of which 1 O is now 2.48 Å away), and lies 0.3 Å off the site, and one Bi atom has moved 0.9 Å towards the defect's site.", "These energies put the crystal 74 meV per atom above its competing phases of other formulas, so it is taken as level with them, which narrows the chemical potentials' range or fixes them.", "The following capture's numbers are only for information, and aren't settled, since the energy of one of its two charges isn't. At a charge of −3 the defect can capture a hole from the valence-band top, which frees 3.32 eV. The atoms then move, by 5.6 amu^½ Å in mass-weighted distance, and give 0.68 eV to phonons, so the emission peaks at 2.64 eV. Of that relaxation, 0.24 eV is the correction for the cell's size, mostly for the ions' polarisation beyond it. The motion and its forces are only those within the cell. By the forces that set off that motion, the phonons' mean energy is 47 meV, and so the Huang–Rhys factor is 15. That makes the band 0.42 eV wide at half its height in the cold, and 0.49 eV at 300 K. The two states' parabolas cross 2.6 eV up, which is the classical barrier to capture without light. Any error in HSE06's gap passes into these energies. This capture is at the level (−2/−3), 3.32 eV above the valence-band top and 0.94 eV below the conduction-band bottom. That isn't among the levels above, since the state at a charge of −2 misses being stable by 0.26 eV where it comes nearest. In that state, with one unpaired electron and 72% of the atoms' spin on one Nb and one Bi, it has 6 O at 2.01 to 2.42 Å, where Zr had 6 O at 2.03 to 2.20 Å, and lies 0.3 Å off the site, and one Bi atom has moved 0.9 Å towards the defect's site.", "At a charge of −3 at least one starting structure didn't settle, or rearranged the whole cell, and is left out. Where Nb has a partly filled d or f shell, its levels are less sure, since r²SCAN misplaces such a shell.", "At a charge of −1, but for the move of the conduction-band bottom to HSE06's, electrons are bound hardly more deeply than in the perfect crystal, if at all, and may lie on the host. So that charge isn't counted. The charge 0 misses being stable by 0.26 eV. But its electron is taken to move with the conduction-band bottom from r²SCAN to HSE06, which adds 0.19 eV, while those at −1 aren't, in much the same structure. So it may be stable, and its energy and levels aren't settled. Whether a charge more negative than 0 is stable isn't known, since that turns on an energy that this method can't give.", "These numbers aren't settled, and are only for information. The charges that came out stable are +1, −1 and −3. With the Fermi level at the valence-band top, the formation energy came out at 1.01 eV at a charge of 0, 4.10 eV at −1, 7.94 eV at −2 and 11.26 eV at −3. A localised carrier's energy is from an orbital of the distorted cell without it, and moves with its band edge from r²SCAN to HSE06. Counted from the valence-band top, the runs put the level (+1/−1) at 3.34 eV and the level (−1/−3) at 3.58 eV.", "O₂ is taken as no richer than at 1000 K and 1 bar, and all else is at 0 K. With the Fermi level less than 2.59 eV above the valence-band top its energy is below zero, so it would form until it had pushed the Fermi level back. No growth is in equilibrium with so unstable a crystal. Its own atoms' chemical potentials are on average 0.07 eV higher than those that are used, and one element's may be many times that, which would shift the formation energies, but not the levels.", "The remaining notes are on the crystal's structure and ground state.", "Without spin–orbit coupling, a wide gap in r²SCAN of an oxide of Bi is typically within about 10% of the measured edge of absorption."]}, "run_times": {"this_property": ["Our DFT code, r²SCAN single point (10 atoms, 4×4×4 k-mesh): 6 s on 4 vCPUs (AMD EPYC).", "Our DFT code, HSE06 single point with band energies (10 atoms, 50 k-points, bands at 2 k-points): 28 s on 16 vCPUs (Intel Xeon).", "Our DFT code, r²SCAN single point with band energies (10 atoms, 5×5×5 k-mesh, bands at 4 k-points): 9 s on 4 vCPUs (AMD EPYC).", "Our DFT code, r²SCAN DFPT Γ-point phonons, permittivity and Born charges with their ground state (10 atoms, 4×4×4 k-mesh, further k-points of its own for the field's response): 21 s on 16 vCPUs (AMD EPYC).", "pydefect, finite-size charge corrections, 32 runs: 2 to 3 s each on 4 vCPUs (AMD EPYC), summing to 70 s.", "Our DFT code, r²SCAN single point, 7 runs (60 atoms, 1 k-point): from 23 s (charged cell) to 59 s (spin-polarised) on 4 vCPUs (Intel Xeon), summing to 4.5 min.", "Our DFT code, r²SCAN single point with band energies (10 atoms, 5×5×5 k-mesh, bands at 16 k-points): 24 s on 4 vCPUs (Intel Xeon).", "Its runs, timed or not, include those on the perfect crystal, and any on an element, but not those behind its hull of competing phases."]}}